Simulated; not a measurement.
{"series": "elimination from an adsorbed fragment, as the face changes (reaction: Ga(CH₃)₂* + H* → GaCH₃* + CH₄(g); crystal: Ge; cover of the other sites: H)", "what_changes": "the face", "about": "These values are gathered from the members' own records, and the series may have further members that aren't given here. A pair of members is compared in the methods that have both. The methods disagree on it if two put it in opposite orders, each by more than any stated margin, and it's otherwise too close to tell if one is within that margin. Signs are counted likewise. A percentage is null where the mean size is within the margin. Agreement between methods doesn't show that they're right.", "quantities": [{"quantity": "the barrier from the lowest earlier minimum on the surface to the saddle, in eV", "methods_and_checks": ["Plane-wave PAW DFT on slabs in the DFT code, with no zero-point terms. A learned potential proposed the structures, r²SCAN+rVV10 converged them, and any other method is a single point on those. This sort of step hasn't been checked against measurements. Where 17 of our saddles' energies from the gas were set against experiments, mostly for small molecules on silicon and metals, r²SCAN+rVV10 was off by 0.38 eV on average (70% of their mean size), and too low in 16. On the same structures the error was 0.30 eV (55%) in rev-vdW-DF2, 0.28 eV (51%) in RPBE. RPBE has no dispersion term, so can put a state that dispersion binds, as it does a large adsorbed molecule, far too high. The methods' agreement is therefore also counted without it. A value “on a cluster” is a hybrid's on the slab, corrected to the named method on a cluster that is cut from it, and so isn't independent of that hybrid's."], "members": [{"member": "(001)-2×1, at the two atoms of one dimer (Ge–Ga(CH₃)₂ and Ge–H)", "r²SCAN+rVV10": 1.68, "CCSD(T) on a cluster": 1.98, "HSE06-D3(BJ)": 1.8, "rev-vdW-DF2": 1.61, "RPBE": 1.77, "ωB97M-V": 2.08}, {"member": "(110), at two bonded surface atoms (Ge–Ga(CH₃)₂ and Ge–H)", "r²SCAN+rVV10": 1.81, "CCSD(T) on a cluster": 2.12, "HSE06-D3(BJ)": 1.91, "rev-vdW-DF2": 1.67, "RPBE": 1.74, "ωB97M-V": 2.16}], "agreement": {"margin": 0.03, "all methods but CCSD(T) on a cluster and RPBE": {"on_each_member's_sign": {"agree": 2, "disagree": 0}, "on_each_pair's_order": {"agree": 1, "disagree": 0}}, "all methods": {"on_each_member's_sign": {"agree": 2, "disagree": 0}, "on_each_pair's_order": {"agree": 0, "disagree": 0, "too_close_to_tell": 1}}, "HSE06-D3(BJ) against r²SCAN+rVV10": {"on_each_member's_sign": {"agree": 2, "disagree": 0}, "on_each_pair's_order": {"agree": 1, "disagree": 0}, "mean_difference": 0.11, "mean_absolute_difference_as_percent_of_the_mean_size": 6.3, "mean_absolute_difference_in_changes_between_members_as_percent_of_their_mean_size": 15.4}, "rev-vdW-DF2 against r²SCAN+rVV10": {"on_each_member's_sign": {"agree": 2, "disagree": 0}, "on_each_pair's_order": {"agree": 1, "disagree": 0}, "mean_difference": -0.105, "mean_absolute_difference_as_percent_of_the_mean_size": 6.0, "mean_absolute_difference_in_changes_between_members_as_percent_of_their_mean_size": 53.8}, "ωB97M-V against r²SCAN+rVV10": {"on_each_member's_sign": {"agree": 2, "disagree": 0}, "on_each_pair's_order": {"agree": 1, "disagree": 0}, "mean_difference": 0.375, "mean_absolute_difference_as_percent_of_the_mean_size": 21.5, "mean_absolute_difference_in_changes_between_members_as_percent_of_their_mean_size": 38.5}, "CCSD(T) on a cluster against r²SCAN+rVV10": {"on_each_member's_sign": {"agree": 2, "disagree": 0}, "on_each_pair's_order": {"agree": 1, "disagree": 0}, "mean_difference": 0.305, "mean_absolute_difference_as_percent_of_the_mean_size": 17.5, "mean_absolute_difference_in_changes_between_members_as_percent_of_their_mean_size": 7.7}, "RPBE against r²SCAN+rVV10": {"on_each_member's_sign": {"agree": 2, "disagree": 0}, "on_each_pair's_order": {"agree": 0, "disagree": 0, "too_close_to_tell": 1}, "mean_difference": 0.01, "mean_absolute_difference_as_percent_of_the_mean_size": 4.6, "mean_absolute_difference_in_changes_between_members_as_percent_of_their_mean_size": 123.1}}}, {"quantity": "the largest rise on the whole way from the reactants to the products, any desorption included, in eV", "methods_and_checks": ["Plane-wave PAW DFT on slabs in the DFT code, with no zero-point terms. A learned potential proposed the structures, r²SCAN+rVV10 converged them, and any other method is a single point on those. This sort of step hasn't been checked against measurements. Where 17 of our saddles' energies from the gas were set against experiments, mostly for small molecules on silicon and metals, r²SCAN+rVV10 was off by 0.38 eV on average (70% of their mean size), and too low in 16. On the same structures the error was 0.30 eV (55%) in rev-vdW-DF2, 0.28 eV (51%) in RPBE. RPBE has no dispersion term, so can put a state that dispersion binds, as it does a large adsorbed molecule, far too high. The methods' agreement is therefore also counted without it. A value “on a cluster” is a hybrid's on the slab, corrected to the named method on a cluster that is cut from it, and so isn't independent of that hybrid's."], "members": [{"member": "(001)-2×1, at the two atoms of one dimer (Ge–Ga(CH₃)₂ and Ge–H)", "r²SCAN+rVV10": 1.68, "CCSD(T) on a cluster": 1.98, "HSE06-D3(BJ)": 1.8, "rev-vdW-DF2": 1.61, "RPBE": 1.77, "ωB97M-V": 2.08}, {"member": "(110), at two bonded surface atoms (Ge–Ga(CH₃)₂ and Ge–H)", "r²SCAN+rVV10": 1.81, "CCSD(T) on a cluster": 2.12, "HSE06-D3(BJ)": 1.91, "rev-vdW-DF2": 1.67, "RPBE": 1.74, "ωB97M-V": 2.16}], "agreement": {"margin": 0.03, "all methods but CCSD(T) on a cluster and RPBE": {"on_each_member's_sign": {"agree": 2, "disagree": 0}, "on_each_pair's_order": {"agree": 1, "disagree": 0}}, "all methods": {"on_each_member's_sign": {"agree": 2, "disagree": 0}, "on_each_pair's_order": {"agree": 0, "disagree": 0, "too_close_to_tell": 1}}, "HSE06-D3(BJ) against r²SCAN+rVV10": {"on_each_member's_sign": {"agree": 2, "disagree": 0}, "on_each_pair's_order": {"agree": 1, "disagree": 0}, "mean_difference": 0.11, "mean_absolute_difference_as_percent_of_the_mean_size": 6.3, "mean_absolute_difference_in_changes_between_members_as_percent_of_their_mean_size": 15.4}, "rev-vdW-DF2 against r²SCAN+rVV10": {"on_each_member's_sign": {"agree": 2, "disagree": 0}, "on_each_pair's_order": {"agree": 1, "disagree": 0}, "mean_difference": -0.105, "mean_absolute_difference_as_percent_of_the_mean_size": 6.0, "mean_absolute_difference_in_changes_between_members_as_percent_of_their_mean_size": 53.8}, "ωB97M-V against r²SCAN+rVV10": {"on_each_member's_sign": {"agree": 2, "disagree": 0}, "on_each_pair's_order": {"agree": 1, "disagree": 0}, "mean_difference": 0.375, "mean_absolute_difference_as_percent_of_the_mean_size": 21.5, "mean_absolute_difference_in_changes_between_members_as_percent_of_their_mean_size": 38.5}, "CCSD(T) on a cluster against r²SCAN+rVV10": {"on_each_member's_sign": {"agree": 2, "disagree": 0}, "on_each_pair's_order": {"agree": 1, "disagree": 0}, "mean_difference": 0.305, "mean_absolute_difference_as_percent_of_the_mean_size": 17.5, "mean_absolute_difference_in_changes_between_members_as_percent_of_their_mean_size": 7.7}, "RPBE against r²SCAN+rVV10": {"on_each_member's_sign": {"agree": 2, "disagree": 0}, "on_each_pair's_order": {"agree": 0, "disagree": 0, "too_close_to_tell": 1}, "mean_difference": 0.01, "mean_absolute_difference_as_percent_of_the_mean_size": 4.6, "mean_absolute_difference_in_changes_between_members_as_percent_of_their_mean_size": 123.1}}}, {"quantity": "the reaction energy, in eV", "methods_and_checks": ["Plane-wave PAW DFT on slabs in the DFT code, with no zero-point terms. A learned potential proposed the structures, r²SCAN+rVV10 converged them, and any other method is a single point on those. This sort of step hasn't been checked against measurements. Where 17 of our saddles' energies from the gas were set against experiments, mostly for small molecules on silicon and metals, r²SCAN+rVV10 was off by 0.38 eV on average (70% of their mean size), and too low in 16. On the same structures the error was 0.30 eV (55%) in rev-vdW-DF2, 0.28 eV (51%) in RPBE. RPBE has no dispersion term, so can put a state that dispersion binds, as it does a large adsorbed molecule, far too high. The methods' agreement is therefore also counted without it. A value “on a cluster” is a hybrid's on the slab, corrected to the named method on a cluster that is cut from it, and so isn't independent of that hybrid's."], "members": [{"member": "(001)-2×1, at the two atoms of one dimer (Ge–Ga(CH₃)₂ and Ge–H)", "r²SCAN+rVV10": 0.59, "CCSD(T) on a cluster": 0.75, "HSE06-D3(BJ)": 0.69, "rev-vdW-DF2": 0.44, "RPBE": 0.22, "ωB97M-V": 0.88}, {"member": "(110), at two bonded surface atoms (Ge–Ga(CH₃)₂ and Ge–H)", "r²SCAN+rVV10": 0.62, "CCSD(T) on a cluster": 0.94, "HSE06-D3(BJ)": 0.65, "rev-vdW-DF2": 0.2, "RPBE": -0.01, "ωB97M-V": 0.91}], "agreement": {"margin": 0.03, "all methods but CCSD(T) on a cluster and RPBE": {"on_each_member's_sign": {"agree": 2, "disagree": 0}, "on_each_pair's_order": {"agree": 0, "disagree": 0, "too_close_to_tell": 1}}, "all methods": {"on_each_member's_sign": {"agree": 1, "disagree": 0, "too_close_to_tell": 1}, "on_each_pair's_order": {"agree": 0, "disagree": 1}}, "HSE06-D3(BJ) against r²SCAN+rVV10": {"on_each_member's_sign": {"agree": 2, "disagree": 0}, "on_each_pair's_order": {"agree": 0, "disagree": 0, "too_close_to_tell": 1}, "mean_difference": 0.065, "mean_absolute_difference_as_percent_of_the_mean_size": 10.7, "mean_absolute_difference_in_changes_between_members_as_percent_of_their_mean_size": 233.3}, "rev-vdW-DF2 against r²SCAN+rVV10": {"on_each_member's_sign": {"agree": 2, "disagree": 0}, "on_each_pair's_order": {"agree": 0, "disagree": 0, "too_close_to_tell": 1}, "mean_difference": -0.285, "mean_absolute_difference_as_percent_of_the_mean_size": 47.1, "mean_absolute_difference_in_changes_between_members_as_percent_of_their_mean_size": 900.0}, "ωB97M-V against r²SCAN+rVV10": {"on_each_member's_sign": {"agree": 2, "disagree": 0}, "on_each_pair's_order": {"agree": 0, "disagree": 0, "too_close_to_tell": 1}, "mean_difference": 0.29, "mean_absolute_difference_as_percent_of_the_mean_size": 47.9, "mean_absolute_difference_in_changes_between_members_as_percent_of_their_mean_size": 0.0}, "CCSD(T) on a cluster against r²SCAN+rVV10": {"on_each_member's_sign": {"agree": 2, "disagree": 0}, "on_each_pair's_order": {"agree": 0, "disagree": 0, "too_close_to_tell": 1}, "mean_difference": 0.24, "mean_absolute_difference_as_percent_of_the_mean_size": 39.7, "mean_absolute_difference_in_changes_between_members_as_percent_of_their_mean_size": 533.3}, "RPBE against r²SCAN+rVV10": {"on_each_member's_sign": {"agree": 1, "disagree": 0, "too_close_to_tell": 1}, "on_each_pair's_order": {"agree": 0, "disagree": 0, "too_close_to_tell": 1}, "mean_difference": -0.5, "mean_absolute_difference_as_percent_of_the_mean_size": 82.6, "mean_absolute_difference_in_changes_between_members_as_percent_of_their_mean_size": 866.7}}}]}